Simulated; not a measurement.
{"formula": "Sc2S2BrCl", "space_group": "Pmm2", "property": "relaxed structure and formation energy", "method": {"name": "r²SCAN+rVV10", "program": "dft", "known_error": "On layered crystals in our tests, it missed measured formation enthalpies by 0.08 eV per atom and volumes by 1.9% on average. Its competing phases and elements may have used any of our builds. Put on one zero, their energies agreed within 0.13 meV per atom in nine of ten, but about one magnetic run in fifty ended in another state."}, "notes": ["A learned potential took the relaxation's first steps, and DFT finished it. No distortion of lower symmetry was looked for, except any that an order of spins or orbitals brings, so the crystal may be unstable against one.", "The hull is built from a list of measured and predicted phases of these elements, in the same method. Most of those were relaxed by a learned potential and then loosely by DFT, which in a few left the potential's cell as it was.", "In our tests the cohesive energies of 22 transition metals missed by 0.4 eV per atom on average, and a compound carries its elements' errors in proportion.", "A label such as Sc1 counts that element's sites, in the structure's order.", "Our list of phases has no other structure of this formula, so none was compared.", "The gap in r²SCAN+rVV10 is typically 20 to 30% too narrow, by our tests."], "structure": {"cell": {"a": 3.715, "b": 5.094, "c": 7.649}, "sites": [["Sc", "1a", 0, 0, 0], ["Sc", "1d", 0.5, 0.5, 0.2693], ["S", "1b", 0, 0.5, 0.0371], ["S", "1c", 0.5, 0, 0.2338], ["Br", "1b", 0, 0.5, 0.5151], ["Cl", "1c", 0.5, 0, 0.78]], "relaxed_in": "r²SCAN+rVV10", "before_relaxation": {"source": "a calculated one, made by putting other elements into a structure from the Materials Project or the Crystallography Open Database and relaxing it with the learned potential PET-OMat", "space_group": "Pmm2", "cell": {"a": 3.726, "b": 5.132, "c": 8.469}, "sites": [["Sc", "1a", 0, 0, 0], ["Sc", "1d", 0.5, 0.5, 0.2448], ["S", "1b", 0, 0.5, 0.0346], ["S", "1c", 0.5, 0, 0.2115], ["Br", "1b", 0, 0.5, 0.4697], ["Cl", "1c", 0.5, 0, 0.7985]]}}, "values": {"formation_energy_eV_per_atom": -2.227, "energy_above_hull_meV_per_atom": 1, "cohesive_energy_eV_per_atom": 5.12, "band_gap_eV": 2.34, "gap_is_direct": false, "least_direct_gap_eV": 2.36, "density_g_per_cm3": 3.09, "volume_Å3_per_atom": 24.13, "magnetic_order": "none", "dimensions_of_bonding": 2, "is_polar": true, "nearest_neighbours_Å": {"Sc–Cl": 2.51, "Sc–S": 2.56, "Sc–Br": 2.64}, "neighbours": {"Sc1": "2 Cl at 2.51 Å and 4 S (2 at 2.56 and 2 at 2.58 Å) [ScCl₂S₄ octahedron, angles 86 to 96°]", "Sc2": "4 S (2 at 2.56 and 2 at 2.57 Å) and 2 Br at 2.64 Å [ScS₄Br₂ octahedron, angles 86 to 94°]", "S1": "4 Sc (2 at 2.56 and 2 at 2.57 Å)", "S2": "4 Sc (2 at 2.56 and 2 at 2.58 Å)", "Br": "2 Sc at 2.64 Å (89° apart)", "Cl": "2 Sc at 2.51 Å (96° apart)"}, "shortest_distances_of_other_pairs_Å": {"Sc–Sc": 3.72}, "lowest_mixture_of_other_formulas": [{"formula": "ScSBr", "space_group": "Pmmn", "share_of_atoms": 0.5, "formation_energy_eV_per_atom": -2.107, "structure_is_by_analogy": true}, {"formula": "ScSCl", "space_group": "Pmmn", "share_of_atoms": 0.5, "formation_energy_eV_per_atom": -2.348, "structure_is_from": "OQMD"}], "energy_above_that_mixture_meV_per_atom": 1}, "notes_on_the_results": {"notes": ["Through its 4 S and 2 Cl, Sc1 shares edges with 6 Sc, and corners with 2 Sc (Sc–S–Sc 167°). Through its 4 S and 2 Br, Sc2 shares edges with 6 Sc, and corners with 2 Sc (Sc–S–Sc 168°).", "The strongest bonds, judged by their lengths, form layers, and the shortest contact between those is Br–Cl at 3.75 Å.", "The formation energy is relative to hcp Sc (ferromagnetic in r²SCAN+rVV10, unlike the real metal; the moments lower that metal by about 40 meV per Sc atom), orthorhombic S₈, solid Br₂ and Cl₂ molecules.", "No moments survive from a start with parallel spins.", "The band gap is indirect, from Γ to a point near k = (0.5, 0.07, 0). The least direct gap lies at Γ. Here k is in the reciprocal axes of the conventional cell."]}, "run_times": {"relaxation_and_ground_state": ["r²SCAN+rVV10 single point (6 atoms, 60 k-points, spin-polarised): 6 s on 4 vCPUs (AMD EPYC).", "r²SCAN+rVV10 relaxation (6 atoms, 60 k-points, 7 steps): 8 s on 4 vCPUs (AMD EPYC).", "r²SCAN+rVV10 relaxation (6 atoms, 280 k-points, 2 steps): 7 s on 16 vCPUs (AMD EPYC).", "r²SCAN+rVV10 single point with band energies, 3 runs (6 atoms, 72 k-points): from 4 s (bands at 18 k-points) to 10 s (bands at 90 k-points) on 4 vCPUs (AMD EPYC), summing to 19 s.", "Together these used 4.1 vCPU-minutes."]}}